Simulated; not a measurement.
{"material": "amorphous Ga₅₅In₂₃Zn₂₂ oxide", "nominal_atomic_percent": {"Ga": 23.01, "In": 9.62, "O": 58.16, "Zn": 9.21}, "how_its_cells_were_made": "The learned potential PET-MAD-S 1.6 cooled 6 melts of about 98 atoms (starting temperature 3200 to 3500 K) at 71 to 76 K/ps, with its pressure corrected to DFT's, to 45% of their starting temperature, and then to 300 K in a few ps. VASP, in r²SCAN+rVV10 without spin, then relaxed each glass's atoms and volume at 0 K. Springs kept the hot anions from pairing. So fast a quench leaves more disorder than a real glass has, and the composition may really crystallise or unmix.", "cells": 6, "density": {"method": "The volume that VASP's r²SCAN+rVV10 gave after the learned potential's quench.", "known_error": "It was 4% from the measured density (root mean square) in 45 oxide glasses and dense films.", "g_per_cm3": 5.71}, "thermal_conductivity": {"method": "Calculated by the harmonic theory of Allen and Feldman, in r²SCAN+rVV10 without spin, by our plane-wave PAW DFT code. That relaxed each cell's atoms again at its volume, to 0.003 eV/Å, and found its force constants by perturbation theory, at 500 eV and Γ. They were interpolated to 4×4×4 wavevectors, with the long-ranged forces of the Born charges. A mode's diffusivity sums its couplings to the others by the heat flux, and we gave that sum's delta function a Gaussian's standard deviation of 1 to 1.1 meV, which is four spacings of the lower half of the modes. The modes have Bose–Einstein statistics, and the structure is frozen at every temperature. Anharmonicity, the long free paths of sound waves, any electrons' heat and a film's interfaces are left out.", "known_error": "It usually reads low, and it failed its check on films. For about 55 bulk oxide glasses at room temperature, it gave a median 0.8 of the measured value, and 0.65 to 1.1 for eight in ten. About a quarter of those were measured as diffusivities, which we multiplied by our own heat capacities. For 19 oxide and nitride films the median was 0.8 too, but that range was 0.5 to 1.6, and it predicted the changes between one laboratory's films no better than assuming none. In–Zn and In–Ga–Zn oxides read 0.45 to 0.75, and no oxide of Hf or Zr could be checked. Other temperatures are nearly unchecked, and the cold values can be much lower still, as Si₃N₄'s was at 100 K.", "numerical_tests": "In tests on three to fourteen oxide cells each, other k-points, a higher cutoff or HSE06 moved the value at 300 K by under 2%. Twice the atoms moved Al₂O₃'s by 2%, and SiO₂'s by −1 ± 8%. VASP's force constants, with our own sum, agreed within 3% in two cells.", "cautions": ["Some of these results are doubtful; see the notes after them."], "at_300_k_w_per_m_k": 0.798, "its_standard_error_over_the_cells": 0.02, "by_cell_at_300_k_w_per_m_k": {"1": 0.734, "2": 0.802, "3": 0.801, "4": 0.757, "5": 0.857, "6": 0.836}, "thermal_diffusivity_at_300_k_mm2_per_s": 0.31, "by_temperature_w_per_m_k": {"100 K": 0.461, "150 K": 0.6, "200 K": 0.692, "250 K": 0.754, "300 K": 0.798, "400 K": 0.851, "500 K": 0.88, "600 K": 0.897}, "notes_on_the_results": {"cautions": ["In cells 3 and 5, the Bragg reflections are near or over our limit for a glass, so there may be some crystalline order."]}}, "minimum_thermal_conductivity": {"method": "Cahill and Pohl's formula, for comparison, with the speeds of sound from Voigt's averages of VASP's r²SCAN+rVV10 elastic constants. For those a learned potential proposed how the ions follow a strain.", "known_error": "For about 75 oxides and nitrides, the value at 300 K was a median 1.0 times the measured one, and 0.7 to 1.6 for eight in ten. Such cells' Young's moduli average about a fifth under the measured ones, so the speeds are probably a tenth low.", "longitudinal_and_transverse_speeds_km_per_s": [5.18, 2.66], "at_300_k_w_per_m_k": 0.97, "at_high_temperature_w_per_m_k": 1.1}, "thermodynamics": {"method": "Our harmonic sums over the same r²SCAN+rVV10 modes of our DFT code, at constant volume.", "known_error": "They weren't checked against measurements. They leave out anharmonicity, expansion, the glass transition and the configurational entropy.", "heat_capacity_j_per_g_k": {"100 K": 0.199, "150 K": 0.29, "200 K": 0.359, "250 K": 0.411, "300 K": 0.45, "400 K": 0.499, "500 K": 0.527, "600 K": 0.544}, "vibrational_entropy_at_300_k_j_per_k_and_mole_of_atoms": 20.9, "zero_point_energy_mev_per_atom": 65.9}, "vibrations": {"method": "Our sums over the same harmonic r²SCAN+rVV10 modes and Allen–Feldman diffusivities of our DFT code, with the cells pooled. A participation ratio is 1 where all atoms share a mode's energy equally.", "known_error": "They weren't checked against measurements. In four cells of various glasses, VASP's wavenumbers agreed within about 5 cm⁻¹ (root mean square). So small a cell describes the lowest band poorly, and overstates a localised mode's participation ratio.", "columns": ["per cent of the modes", "their mean diffusivity in mm²/s", "per cent of the conductivity at 300 K", "their mean participation ratio at Γ", "per cent of the infrared intensity at Γ, by the Born charges of every cell"], "by_wavenumber_per_cm": {"0 to 50": [1.6, 0.896, 6.1, 0.22, 0.2], "50 to 100": [8.5, 0.48, 16.9, 0.29, 1.2], "100 to 150": [11.7, 0.419, 19.9, 0.35, 2.3], "150 to 200": [10.1, 0.375, 15.1, 0.4, 4.2], "200 to 250": [8.8, 0.332, 11.1, 0.42, 5.3], "250 to 300": [8.0, 0.268, 7.8, 0.39, 5.9], "300 to 350": [7.0, 0.202, 4.9, 0.34, 7.3], "350 to 400": [5.2, 0.157, 2.6, 0.23, 7.7], "400 to 450": [4.7, 0.179, 2.6, 0.21, 10.7], "450 to 500": [5.1, 0.2, 2.9, 0.21, 13.3], "500 to 550": [6.0, 0.206, 3.1, 0.23, 14.0], "550 to 600": [5.7, 0.185, 2.4, 0.21, 8.9], "600 to 650": [5.2, 0.182, 2.0, 0.2, 6.5], "650 to 700": [4.8, 0.16, 1.4, 0.17, 5.6], "700 to 750": [4.1, 0.125, 0.9, 0.12, 3.8], "750 to 800": [2.6, 0.057, 0.2, 0.07, 2.1], "800 to 850": [0.9, 0.03, 0.0, 0.03, 0.7], "850 to 900": [0.1, 0.003, 0.0, 0.02, 0.1]}}, "dielectric_response": {"method": "Perturbation theory in r²SCAN+rVV10 by our DFT code, on a shifted 2×2×2 mesh, with the ions' part from the harmonic modes at Γ. One soft mode can dominate that part in a cell, so these are medians over every cell.", "known_error": "These weren't themselves checked against measurements. In 356 oxide cells both constants were a median 2% above those of a method in VASP, whose static constant erred by about 25% against measured oxides. That one was 1.6 to 1.8 times too high for five of nine films with much La or Zr, and only 0.4 to 0.6 of the four highest measured constants, those of Nb₂O₅, SrTa₂O₆, LaLuO₃ and a bismuth borate.", "electronic_dielectric_constant": 3.89, "static_dielectric_constant": 13.5, "mean_born_charges_e": {"Ga": 2.93, "In": 3.2, "O": -2.03, "Zn": 2.14}}, "run_times": ["r²SCAN+rVV10 relaxation, perturbation theory with a field and Allen–Feldman sums in our DFT code, 6 runs (98 atoms): 501 to 629 s each on 16 vCPUs (AMD EPYC)."]}